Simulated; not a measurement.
{"formula": "Ag3IrBr8", "space_group": "R-3m", "property": "Mössbauer parameters", "of": {"nucleus": "193Ir"}, "method": {"name": "r²SCAN+rVV10", "program": "dft", "known_error": "These runs use's own PAW data, which differ from the ground state's."}, "notes": ["Spin–orbit coupling is left out, which can move the gradients at and beside Ir. In our tests it moved some heavy elements' by next to nothing, and Bi's in Bi₂Se₃ by over half."], "caution": "The crystal's structure or ground state is in some doubt; see the notes after the results.", "values": {"sites": {"Ir": {"isomer_shift_mm_per_s": -1.4, "quadrupole_splitting_mm_per_s": 0.33, "Vzz_1e21_V_per_m2": 2.14, "asymmetry": 0, "Vzz_axis": "along c"}}}, "structure": {"cell": {"a": 7.986, "c": 17.425}, "sites": [["Ag", "9d", 0.5, 0, 0.5], ["Ir", "3b", 0, 0, 0.5], ["Br", "6c", 0, 0, 0.2424], ["Br", "18h", 0.1451, 0.8549, 0.5834]], "relaxed_in": "r²SCAN+rVV10", "starting_structure": "a guess, made by putting other elements into another crystal's structure, and relaxing or resizing it with learned potentials"}, "ground_state": {"method": "r²SCAN+rVV10", "program": "dft", "energy_above_hull_meV_per_atom": 1, "magnetic_order": "none"}, "notes_on_the_results": {"notes": ["The parameters are for atoms at rest. Velocities are for the γ ray of 73 keV. The splitting has the sign of eQVzz, for the ground level's tabulated quadrupole moment Q of +751 mb (Stone, IAEA, INDC(NDS)-0833, 2021).", "By Löwdin's projections in the DFT code, Ir's d orbitals hold 7.67 electrons, and dxy + dx²−y² − (dxz + dyz)/2 − dz² is +0.03, with z along the axis of Vzz. These counts move charge from anions to cations, so they compare only between sites with like neighbours, and to about 0.03 electron. A positive imbalance makes Vzz more positive, but uneven p orbitals, which aren't counted, often outweigh it.", "The isomer shift is against Ir metal, from the density at the nucleus by a straight line that is fitted to the measured shifts of 7 sites. So few sites make the known error itself unsure, and five of them are complex ions, which we calculated in salts of our own choice.", "The remaining notes are on the crystal's structure and ground state.", "In our runs, under 1% of the halogen-rich crystals that began from a measured structure were metals without moments. So the real crystal may distort, split its valences or take moments, and have a gap, though HSE06 seldom opened one in such a metal's own structure."]}, "run_times": {"this_property": ["r²SCAN+rVV10 single point with electric field gradients (12 atoms, 676 k-points): 68 s on 4 vCPUs (Intel Xeon).", "r²SCAN+rVV10 single point with electric field gradients on a coarser k-mesh as a check (12 atoms, 7×7×7 k-mesh): 44 s on 4 vCPUs (Intel Xeon).", "r²SCAN+rVV10 single point (12 atoms, 7×7×7 k-mesh): 19 s on 16 vCPUs (Intel Xeon).", "Together these used 13 vCPU-minutes."]}}